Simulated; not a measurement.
{"formula": "La2Sc2Sn2O", "space_group": "I4/mmm", "property": "electron–phonon coupling and superconductivity", "method": {"name": "An attempt at harmonic phonons and their coupling to the electrons by linear response in r²SCAN, without spin–orbit coupling, and then at the isotropic Eliashberg equations, with an assumed μ* of 0.13, the conventional value (arXiv:cond-mat/9604124), which we take at the phonons' root mean square energy", "program": "dft", "known_error": "In our tests on 39 superconductors it gave 0.3 to 5.5 times the measured transition temperature, and typically 1.3 times, on 20 its λ was typically 1.5 times the value inferred from experiment, and a few metals that hardly superconduct, or don't, got transitions of up to 12 K."}, "notes": ["The remaining notes are on the crystal's structure and ground state.", "r²SCAN can give a metal moments that are too large, or that the real one lacks, and can choose the wrong order."], "caution": "Some of these results are doubtful; see the notes after them.", "values": {"electron_phonon_coupling_lambda": null, "superconducting_temperature_K": null}, "structure": {"cell": {"a": 4.473, "c": 17.102}, "sites": [["La", "4e", 0, 0, 0.1729], ["Sc", "4c", 0, 0.5, 0], ["Sn", "4e", 0, 0, 0.3767], ["O", "2a", 0, 0, 0]], "relaxed_in": "r²SCAN", "starting_structure": "a calculated one from the Alexandria database"}, "ground_state": {"method": "r²SCAN", "program": "dft", "energy_above_hull_meV_per_atom": 0, "magnetic_order": "ferromagnetic", "kind_of_order_is_decided_in_this_method": false}, "notes_on_the_results": {"notes": ["No value is given. The ground state has moments, which a run in PBEsol didn't keep, and this calculation is of the crystal without them.", "The run for the linear response has 5.0 times as many states at the Fermi level as the ground state's, so its coupling could be that of another state. Relaxed again, its volume is 0.2% smaller and its cell's proportions change by 3%. The run's numbers follow all the same. They may be far off.", "The DFT code relaxed the crystal again in r²SCAN, where its volume is 0.2% smaller and its cell's proportions change by 3%. Linear response gave its harmonic phonons and their coupling to the electrons, on a mesh that stands for a supercell 13 Å wide. The electrons' smearing of 0.4 eV, with which the phonons were calculated, can hide a weak charge-density wave. For the sums over the Fermi surface, the phonons and their coupling were interpolated onto a much denser mesh.", "Coupling: λ = 0.60, with 1.63 states per eV per atom at r²SCAN's Fermi level. The density of states is averaged over much less than 0.1 eV, and a mean over that range differs from it. The phonons that couple have a logarithmic mean of 13.8 meV and a root mean square of 18.3 meV, so λ⟨ω²⟩ = 201 meV². That product goes inversely as the mass of the atoms that move, so it weighs light atoms most, and compares the strength of scattering only between crystals of like masses. The highest phonon is 41.0 meV.", "Phonons under 13.5 meV give half of λ. By wavevector, the 42% of the zone that couples most strongly gives half. The three lowest of the 21 branches give 34%. By the atoms that move, La gives 0.22, Sc gives 0.14, Sn gives 0.19 and O gives 0.05.", "Transition: the isotropic Eliashberg equations give 2.2 K with an assumed repulsion of μ* = 0.13 at the phonons' root mean square energy, 3.3 K with 0.10 and 1.4 K with 0.16. McMillan's formula gives 2.5 K, and Allen and Dynes's 2.6 K.", "The anisotropic equations, which let the gap vary over the Fermi surface as it can in a clean crystal, and follow the density of states away from the Fermi level, give 4.2 K. At a quarter of that temperature, the middle 90% of the states at the Fermi level have gaps of 0.24 to 0.91 meV, a spread of 124% of their mean.", "The coupling makes the electrons 1 + λ = 1.60 times as heavy, and with that their heat capacity over the temperature is γ = 42.86 mJ/(mol K²) per formula unit. The bands alone give a plasma energy of E = 2.2 eV and a Fermi speed of v = 0.17 × 10⁶ m/s, in the mean over directions. Without defects, the London penetration depth is then ħc√(1 + λ)/E = 112 nm. Mitrović's fit gives a superconducting gap of Δ = 0.341 meV for the isotropic transition, and so a coherence length of ħv/(πΔ(1 + λ)) = 65.1 nm.", "With an eighth of the points on the mesh for the Fermi surface, λ comes out within 1%, and the transition within 0.1 K. The density of states on the mesh for the Fermi surface is 10% above the converged one, so λ is probably about as much too high. The figure that is given for the states at the Fermi level is the converged one, and not the mesh's. There were 2 runs, in which the phonons' mesh, the k-points and the Fermi surface's mesh stood for supercells of the following widths. At 13, 38 and 102 Å, the Fermi surface wasn't well resolved, and λ was 0.60. The run at 13, 38 and 153 Å gave this result. The phonons' own mesh wasn't refined. The phonons were calculated directly at none of the wavevectors that would double the primitive cell, so an instability there could be missed.", "The Fermi level lies on a narrow peak, where the density of states is 74% above its mean over about 0.2 eV either way. The smeared phonons don't feel that peak, and scattering would wash it out, so λ may be too high. Spin fluctuations are left out, and if they are strong here they would lower the transition, or remove it."]}, "run_times": {"this_property": ["r²SCAN single point, 2 runs (7 atoms): 10 s (75 k-points) and 16 s (512 k-points) on 4 vCPUs (Intel Xeon).", "r²SCAN relaxation (7 atoms, 243 k-points, 6 steps): 29 s on 4 vCPUs (Intel Xeon).", "r²SCAN DFPT electron–phonon coupling with its ground state, Boltzmann resistivity and Eliashberg equations, 2 runs (7 atoms, 243 k-points, 9-point q-mesh): 41 min (4,608-point fine k- and q-mesh) and 55 min (15,552-point fine k- and q-mesh) on 60 vCPUs (Intel Xeon).", "Together these used 97 vCPU-hours."]}}